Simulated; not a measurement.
{"formula": "KGeSe3", "space_group": "P-1", "property": "effective masses", "method": {"name": "r²SCAN+rVV10 without spin–orbit coupling or phonons, as the bare bands' conductivity masses, averaged over each edge's carriers at 300 K", "program": "The DFT code and BoltzTraP2 26.3.1", "known_error": "In our tests against HSE06 with spin–orbit coupling, r²SCAN's mean masses were 8% off for the electrons of 12 semiconductors and 13% off for the holes of nine, which were mostly too light."}, "notes": ["A carrier's mass is the harmonic mean over directions.", "The distance to the next band is the least at one k-point, among the states within 0.1 eV of the edge.", "Coordinates of k are in the reciprocal axes of the conventional cell.", "The remaining notes are on the crystal's structure and ground state.", "The gap in r²SCAN+rVV10 is typically 20 to 30% too narrow, by our tests."], "structure": {"cell": {"a": 6.819, "b": 7.328, "c": 7.141, "alpha": 105.04, "beta": 102.71, "gamma": 115.08}, "sites": [["K", "2i", 0.223, 0.3347, 0.1945], ["Ge", "2i", 0.1501, 0.8862, 0.438], ["Se", "2i", 0.2017, 0.6592, 0.6069], ["Se", "2i", 0.2606, 0.2306, 0.7011], ["Se", "2i", 0.2963, 0.8954, 0.1799]], "relaxed_in": "r²SCAN+rVV10", "starting_structure": "a calculated one from the Alexandria database"}, "values": {"electron_mass_mₑ": 0.63, "electron_masses_by_direction_mₑ": {"at 5° from b": 0.38, "at 4° from [10−1]": 0.84, "at 24° from [111]": 1.1}, "electron_density_of_states_mass_mₑ": 0.98, "effective_density_of_conduction_states_at_300_K_per_cm3": 2.4e+19, "conduction_bottom_at": "near k = (0.06, 0.13, −0.02)", "distance_to_the_next_conduction_band_eV": 0.36, "hole_mass_mₑ": 1.3, "hole_masses_by_direction_mₑ": {"at 26° from the normal to the bc plane": 0.57, "at 19° from [10−1]": 2.6, "at 9° from [1−11]": 4.3}, "hole_density_of_states_mass_mₑ": 2.2, "effective_density_of_valence_states_at_300_K_per_cm3": 8.2e+19, "valence_top_at": "zone-boundary point k = (0.5, 0, −0.5)", "distance_to_the_next_valence_band_eV": 0.23}, "ground_state": {"method": "r²SCAN+rVV10", "program": "dft", "energy_above_hull_meV_per_atom": 18, "magnetic_order": "none"}, "run_times": {"this_property": ["r²SCAN+rVV10 single point with band energies, 5 runs (10 atoms, 36 k-points): from 7 s (bands at 106 k-points) to 41 s (bands at 320 k-points) on 16 vCPUs, summing to 2.1 min.", "r²SCAN+rVV10 single point with band energies (10 atoms, 36 k-points, bands at 1 k-point): 19 s on 4 vCPUs (Intel Xeon).", "BoltzTraP2, band interpolation and Boltzmann transport (10 atoms, 5 bands, 611 irreducible k-points): 10 s on 4 vCPUs (AMD EPYC).", "Together these used 36 vCPU-minutes."]}}